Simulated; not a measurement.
{"formula": "YNi7O12", "space_group": "Im-3", "property": "band gap", "method": {"name": "HSE06, without phonons or spin–orbit coupling", "program": "dft", "known_error": "In our tests HSE06 and r²SCAN disagreed on which magnets are half-metals, as on Co₂MnSi and Co₂FeSi, and we have no test of one spin's gap against measurement."}, "notes": ["HSE06 exaggerates a metal's splitting of the spins, and can make a half-metal of one that really has no such gap, or no moments.", "The calculation keeps the crystal's symmetry, so it could miss a gap that needs orbitals or charges to order, or atoms to pair.", "The remaining notes are on the crystal's structure and ground state.", "r²SCAN+U can choose the wrong magnetic order, or give one to a crystal that really has none."], "caution": "The crystal's structure or ground state is in some doubt; see the notes after the results.", "structure": {"cell": {"a": 7.189}, "sites": [["Y", "2a", 0, 0, 0], ["Ni", "6b", 0, 0.5, 0.5], ["Ni", "8c", 0.25, 0.25, 0.25], ["O", "24g", 0, 0.1744, 0.3071]], "relaxed_in": "r²SCAN+U (U = 2.4 eV on Ni)", "starting_structure": "a calculated one from the Open Quantum Materials Database"}, "values": {"band_gap_eV": 0.0, "gap_of_one_spin_eV": 3.06, "sizes_of_the_largest_moments_within_atomic_spheres_μB": {"Ni": 1.11}}, "ground_state": {"method": "r²SCAN+U", "program": "dft", "energy_above_hull_meV_per_atom": 72, "band_gap_eV": 0.0, "magnetic_order": "ferromagnetic"}, "notes_on_the_results": {"notes": ["It is a half-metal in HSE06: the minority spin has a gap of 3.06 eV, with the Fermi level about 1.4 eV above the gap's lower edge.", "In r²SCAN+U it is a half-metal too.", "The remaining notes are on the crystal's structure and ground state.", "The Ni ions lie on a symmetry axis and, by a rough count from the net moment, may have their d level partly filled, and no run started from a Jahn–Teller distortion that alternates from ion to ion. So r²SCAN+U could have missed a gap that needs such a distortion, or an order of the orbitals or charges.", "The crystal comes out as a metal with its U, which suits insulators: a U favours moments, and an order of charges or orbitals that would open a gap can be missed."]}, "run_times": {"this_property": ["HSE06 single point with band energies, 2 runs (20 atoms, 5×5×5 k-mesh, bands at 7 k-points, spin-polarised): 97 s to 1.9 min each on 16 vCPUs (AMD EPYC).", "PBEsol+U single point, 6 runs (20 atoms, 3×3×3 k-mesh, spin-polarised): 7 to 44 s each on 4 vCPUs (AMD EPYC), summing to 2.3 min.", "PBEsol+U search for the lowest filling of the orbitals (20 atoms, 3×3×3 k-mesh, spin-polarised, light settings): 2.2 min on 4 vCPUs (AMD EPYC).", "Together these used 74 vCPU-minutes."]}}